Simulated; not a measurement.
{"formula": "UAuSn", "space_group": "P6_3/mmc", "property": "relaxed structure and formation energy", "method": {"name": "r²SCAN", "program": "dft", "known_error": "On compounds of Pa to Cm in our tests, with or without rVV10, it missed over 50 measured formation enthalpies by 0.07 to 0.08 eV per atom and 147 volumes by 2.2% on average."}, "notes": ["A learned potential took the relaxation's first steps, and DFT finished it. No distortion of lower symmetry was looked for, except any that an order of spins or orbitals brings, so the crystal may be unstable against one.", "The values with spin–orbit coupling rest on a further run, with no atom moved and the spins started along c. All the others leave it out. With Pa to Cm we haven't tested the coupling's effect on the formation energy, which can differ much between functionals.", "The hull is built from a list of measured and predicted phases of these elements, in the same method. Most of those were relaxed by a learned potential and then loosely by DFT, which in a few left the potential's cell as it was.", "In our tests the cohesive energies of 22 transition metals missed by 0.4 eV per atom on average, and a compound carries its elements' errors in proportion.", "In our tests the cohesive energies of Th to Cm missed by up to 1 eV per atom.", "The states at the Fermi level are averaged over about 0.1 eV.", "The formation energy is relative to α-U, fcc Au and grey Sn.", "r²SCAN puts grey tin, the reference for Sn, about 0.1 eV per atom too far below white tin, the metal (against the real difference in Mehl et al., arXiv:2010.07168). So a metal's formation energy can be about 0.1 eV too high for each Sn atom, as our fit to measured intermetallics also finds, with a wide scatter. That changes its energy above the hull only where elemental Sn is a competing phase.", "A partly filled 5f shell has several states in r²SCAN, and a calculation can end in one that is up to 0.1 eV per atom above the lowest, with another gap and another ranking of the magnetic orders. In our tests, r²SCAN's volumes for metals with moments on uranium ran from 4% too small to 7% too large.", "The moments on uranium are the spins alone, without the orbital moment, which opposes the spin and is usually as large or larger. The real moments on uranium, and their order, may be quite different, and in many such metals they vanish.", "Uranium has no stable isotope, so this crystal is radioactive.", "DFT can miss strong correlation in the 5f bands of uranium, so the real states at the Fermi level may be quite different.", "r²SCAN can give a metal moments that are too large, or that the real one lacks, and can choose the wrong order."], "caution": "Some of these results are doubtful; see the notes after them.", "values": {"formation_energy_eV_per_atom": -0.42, "energy_above_hull_meV_per_atom": 0, "cohesive_energy_eV_per_atom": 4.47, "band_gap_eV": 0.0, "states_at_fermi_level_per_eV_per_atom": 0.34, "unenhanced_sommerfeld_coefficient_mJ_per_K2_per_mol_of_atoms": 0.81, "density_g_per_cm3": 12.46, "volume_Å3_per_atom": 24.59, "magnetic_order": "antiferromagnetic", "kind_of_order_is_decided_in_this_method": true, "net_moment_μB_per_formula_unit": 0.0, "formation_energy_with_spin_orbit_eV_per_atom": -0.409, "band_gap_with_spin_orbit_eV": 0.0, "states_at_fermi_level_with_spin_orbit_per_eV_per_atom": 0.44, "dimensions_of_bonding": 3, "is_polar": false, "nearest_neighbours_Å": {"Au–Sn": 2.74, "U–Au": 3.33}, "neighbours": {"U": "6 Au at 3.33 Å, 6 Sn at 3.33 Å and 2 U at 3.78 Å", "Au": "3 Sn at 2.74 Å and 6 U at 3.33 Å", "Sn": "3 Au at 2.74 Å and 6 U at 3.33 Å"}, "lowest_mixture_of_other_formulas": [{"formula": "U3Au3Sn4", "space_group": "I-43d", "share_of_atoms": 0.769, "formation_energy_eV_per_atom": -0.404, "structure_is_from": "the Materials Project"}, {"formula": "UAu2", "space_group": "P6/mmm", "share_of_atoms": 0.154, "formation_energy_eV_per_atom": -0.482, "structure_is_from": "the Materials Project"}, {"formula": "U2Sn", "space_group": "C2/m", "share_of_atoms": 0.077, "formation_energy_eV_per_atom": -0.174, "structure_is_from": "Alexandria"}], "energy_above_that_mixture_meV_per_atom": -21}, "measured": ["Measured: band gap 0 eV (CaIn2 type, metallic, no gap)."], "structure": {"cell": {"a": 4.746, "c": 7.564}, "sites": [["U", "2a", 0, 0, 0], ["Au", "2c", "1/3", "2/3", 0.25], ["Sn", "2d", "1/3", "2/3", 0.75]], "relaxed_in": "r²SCAN", "before_relaxation": {"source": "a calculated one from the Materials Project", "left_out_as_compressed": true, "compared_with": "the relaxed cell, which is over 3% larger"}}, "notes_on_the_results": {"notes": ["The crystal's relaxation moved far from the starting structure.", "Another structure of this formula, one from Alexandria in space group Immm, lies 56 meV per atom above the crystal.", "In its magnetic order, a distortion strains the crystal by up to 0.6% and shifts atoms by up to 0.02 Å, which is averaged out in the structure that is given."]}, "run_times": {"relaxation_and_ground_state": ["r²SCAN single point, 14 runs: from 17 s (6 atoms, 448 k-points, light settings) to 1.7 min (12 atoms, 243 k-points, spin-polarised, light settings) on 4 vCPUs (AMD EPYC), summing to 13 min.", "r²SCAN single point, 16 runs (spin-polarised): from 31 s (12 atoms, 224 k-points, light settings) to 12 min (12 atoms, 300 k-points) on 16 vCPUs, summing to 44 min.", "r²SCAN relaxation, 13 runs (spin-polarised): from 41 s (6 atoms, 448 k-points, 5 steps) to 15 min (12 atoms, 300 k-points, 12 steps) on 16 vCPUs (AMD EPYC), summing to 67 min.", "r²SCAN relaxation, with its SCF unconverged (12 atoms, 128 k-points, spin-polarised): 79 s on 16 vCPUs (AMD EPYC).", "r²SCAN single point with band energies (12 atoms, 320 k-points, bands at 160 k-points, spin-polarised): 76 s on 16 vCPUs (AMD EPYC).", "r²SCAN single point with density of states (12 atoms, 72 k-points, 576-point k-mesh for the density of states, spin-polarised): 24 s on 16 vCPUs (AMD EPYC).", "r²SCAN+SOC single point with density of states (12 atoms, 72 k-points, 576-point k-mesh for the density of states): 6.9 min on 16 vCPUs (AMD EPYC).", "Together these used 33 vCPU-hours."]}}